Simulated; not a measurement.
{"formula": "Ba2AgAu6Ga", "space_group": "R-3m", "property": "orbital make-up of the electronic states", "method": {"name": "r²SCAN, with Löwdin's projections of the states", "program": "our DFT code", "known_error": "In our tests on 61 crystals, our DFT code and VASP agreed within 0.05 eV on a centre and 1 point on a share nine times in ten, but another choice of orbitals often changes a share by 10 to 60% of itself, and typically moves a centre by 0.1 eV, or by 0.3 for an early metal's d and 0.7 for a metal's p."}, "notes": ["Our DFT code projects the states on free atoms' orbitals, made orthogonal by Löwdin's method, and our own script averages over energy, so counts and shares are approximate.", "A shell's centre is the mean energy of the middle 80% of its filled states, over all its element's atoms, and its marks are the means around their 10% and 90% points. Its count includes its share of the bonds, so a formally empty shell has one too.", "Energies are from the Fermi level, and states are counted down to −12 eV, or −17 for Ba 5p, Ga 4s and Ga 4p. A shell may have gaps between its marks, so its centre is a mean and needn't be a level. Weight in a distant band can pull a mark far out, and the centre too.", "Densities of states are of both spins, and are converged to about 5%, except beside narrow peaks and in dips. Those at the Fermi level are averaged over about 0.1 eV, so beside a steep edge they take in its tail.", "The empty d shell of Ba is projected on for the shares, and not for the counts.", "The d shell of Ba is wide enough to take in part of the neighbours' states, so its weight at the Fermi level can be too high.", "These states are calculated without spin–orbit coupling, which would split Au 5d and Ba 5p."], "caution": "Some of these results are doubtful; see the notes after them.", "structure": {"cell": {"a": 6.843, "c": 18.753}, "sites": [["Ba", "6c", 0, 0, 0.2791], ["Ag", "3a", 0, 0, 0], ["Au", "18h", 0.1391, 0.8609, 0.1145], ["Ga", "3b", 0, 0, 0.5]], "relaxed_in": "r²SCAN", "starting_structure": "a calculated one from the Alexandria database"}, "values": {"filled_shells": {"Ba 5p": {"electrons_per_atom": 6.0, "centre_eV": -14.43, "lower_mark_eV": -14.5, "upper_mark_eV": -14.3}, "Ag 4d": {"electrons_per_atom": 9.8, "centre_eV": -4.86, "lower_mark_eV": -6.3, "upper_mark_eV": -3.3}, "Au 5d": {"electrons_per_atom": 9.8, "centre_eV": -4.57, "lower_mark_eV": -6.0, "upper_mark_eV": -3.3}, "Ga 4s": {"electrons_per_atom": 1.3, "centre_eV": -7.59, "lower_mark_eV": -9.3, "upper_mark_eV": -2.4}, "Ga 4p": {"electrons_per_atom": 2.9, "centre_eV": -3.51, "lower_mark_eV": -6.9, "upper_mark_eV": -0.8}}, "states_at_the_fermi_level_per_eV_per_atom": 0.4, "mean_states_per_eV_per_atom_in_ranges_from_the_fermi_level": {"−1.5 to 0 eV": 0.26, "−0.3 to 0 eV": 0.35, "0 to 0.3 eV": 0.44, "0 to 1.5 eV": 0.5}, "shares_at_the_fermi_level_percent": {"Ba 5d": 30, "Au 5d": 10, "Ga 4p": 7, "Ga 4s": 4, "Ag 4d": 2, "the rest": 48}, "states_at_the_fermi_level_per_eV_per_atom_of_its_element": {"Ba 5d": 0.6, "Ag 4d": 0.07, "Au 5d": 0.067, "Ga 4s": 0.15, "Ga 4p": 0.27}}, "ground_state": {"method": "r²SCAN", "program": "our DFT code", "energy_above_hull_meV_per_atom": 74, "magnetic_order": "none"}, "notes_on_the_results": {"notes": ["Within 1.5 eV of the Fermi level the density of states, per eV and atom and averaged over about 0.1 eV, is highest (0.63) at +0.85 eV. Within 1.5 eV of the Fermi level it is lowest (0.092) at the lower end of that range.", "The rest of the states lies in shells that aren't named, such as most elements' outer s, or in no orbital, as between the atoms. At the Fermi level it is so large that the named shells are a poor description. Most metals' empty p shells aren't projected on, so their neighbours' counts and shares take in part of that weight.", "The remaining notes are on the crystal's structure and ground state.", "The crystal's relaxation began in space group C2/m with 10 atoms in the primitive cell, and ended within 0.03 Å of the higher symmetry of space group R-3m."]}, "run_times": {"this_property": ["Our DFT code, r²SCAN single point with density of states, 2 runs (10 atoms, 294 k-points, 1,584-point k-mesh for the density of states): 56 to 57 s each on 16 vCPUs (AMD EPYC).", "Of these, the runs added for the analysis of the shells (methods run: r²SCAN) used 15 vCPU-minutes.", "Of these, the runs added for the analysis of the Fermi level (methods run: r²SCAN) used 15 vCPU-minutes.", "A calculation may also rest on runs that weren't added for it."]}}